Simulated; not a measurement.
{"formula": "Nb5B2Sb", "space_group": "I4/mcm", "property": "optical response and colour of a metal", "method": {"name": "r²SCAN", "program": "dft", "known_error": "In our tests on 21 metals, its reflectance near 633 nm missed the measured one by 4 percentage points in the median, but by 19 to 28 in copper, TiN and AuAl₂, and in an earlier test by 38 in VN."}, "notes": ["The spectrum is that of independent particles, without local fields or spin–orbit coupling. The free electrons' damping isn't calculated, but taken as 0.1 eV. The transitions between bands are smeared by 0.1 eV, and their lifetimes, which would smooth peaks and dips, are left out.", "A reflectance is a flat surface's at normal incidence, and the colour is that of its mirror reflection in daylight. They and ε are means over polarisations. The film is free-standing and has that mean ε, and the sunlight is AM1.5G. The sphere is far smaller than the wavelength, and a value for a range is a mean over photon energy.", "The lowest plasmon is taken as the first energy at which ε₁ rises through zero with an ε₂ under 2, or under 5 if that zero is sharp. The strongest peak of energy loss can lie far higher. Over 8 eV ε₁ often grazes zero, so the plasmon can be many eV wide, and another zero could have counted. Its energy hasn't been tested against measurement."], "structure": {"cell": {"a": 6.392, "c": 11.981}, "sites": [["Nb", "4c", 0, 0, 0], ["Nb", "16l", 0.1636, 0.6636, 0.1307], ["B", "8h", 0.378, 0.878, 0], ["Sb", "4a", 0, 0, 0.25]], "relaxed_in": "r²SCAN", "starting_structure": "a calculated one from the Alexandria database"}, "values": {"unscreened_plasma_energy_of_free_electrons_eV": 2.81, "least_unscreened_plasma_energy_over_polarisations_eV": 2.48, "polarisation_of_plasmon_and_onset": "along c", "lowest_plasmon_eV": 20.4, "interband_onset_eV": null, "reflectance_percent": {"450 nm": 46, "550 nm": 52, "633 nm": 53, "650 nm": 53}, "permittivity_at_633_nm": {"ε1": 3.9, "ε2": 22}, "interband_ε2": {"0.5 eV": 66, "0.75 eV": 51, "1 eV": 35, "1.25 eV": 31, "1.5 eV": 30, "2 eV": 22, "3 eV": 16, "5 eV": 13}, "colour_CIELAB": {"L*": 77, "a*": 0, "b*": 5, "C*": 5}, "sunlight_absorbed_by_an_opaque_piece_percent": 44, "daylight_through_a_10_nm_film_percent": 22, "width_of_hyperbolic_range_eV": 0.0, "absorption_of_a_small_sphere_in_water_um2_per_um3": {"400 to 700 nm": 13, "700 to 1350 nm": 4.5}, "mean_interband_ε2_from_800_to_2500_nm": 41}, "ground_state": {"method": "r²SCAN", "program": "dft", "energy_above_hull_meV_per_atom": 52, "magnetic_order": "none"}, "notes_on_the_results": {"notes": ["The free electrons' plasma energy is 2.81 eV (2.5 across c and 3.4 along c). The plasmon is given for light polarised along c, where the crystal conducts best. That polarisation's ε₁ first rises through zero at 1.16 eV, but with an ε₂ of 27 that is too damped to count as a plasmon. The lowest zero that is sharp, or has little loss, is the plasmon at 20.40 eV.", "For light polarised along c, the ε₂ of the transitions between bands is already over 1 at 0.3 eV, the lowest energy that is looked at, so no onset is given. A clear window, in which it stays under 1 just above the plasmon, is looked for only where the plasmon lies under 5 eV.", "The absorption of a small sphere of it in water has no strong, clear peak between 0.5 and 5 eV, but rises to 38 μm² per μm³ by 5 eV. The sphere's plasmon needs ε₁ near −3.5 and a small ε₂.", "From 0.34 eV to 1.15 eV, ε₁ is negative for one polarisation and positive for another, and that is the widest of several such stretches. But to count as hyperbolic it has to be larger in size than ε₂ in both, and no such range is 0.05 eV wide. Within that stretch it comes nearest at 1.02 eV, where ε is 7.1 + 36i across c and −6.5 + 34i along c."]}, "run_times": {"this_property": ["r²SCAN single point with independent-particle optics (16 atoms, 245 k-points, 214 bands, k·p interpolation between the k-points): 5.4 min on 4 vCPUs (Intel Xeon)."]}}